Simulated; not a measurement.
{"formula": "BaGaH5", "space_group": "P2_1", "property": "quasiparticle band gap", "method": {"name": "G₀W₀ from r²SCAN, without phonons or spin–orbit coupling, but for the values that name the coupling", "program": "dft", "known_error": "In our tests on 44 semiconductors without heavy atoms, none an oxide, G₀W₀ from r²SCAN missed the measured band gap by 0.15 eV on average, and was more often too wide."}, "notes": ["For the gap with spin–orbit coupling, each band edge is moved as the coupling moves it in r²SCAN.", "Excitons absorb light below this gap: by some tens of meV in a covalent semiconductor, by up to several tenths of an eV in an oxide, and by 1 to 4 eV where molecular ions or separate groups, such as NO₂⁻ or VO₄³⁻, hold them.", "The DFT code gives the quasiparticle levels, and our own scripts extrapolate them in plane waves and k-points and interpolate them onto a denser mesh of k-points.", "Coordinates of k are in the reciprocal axes of the conventional cell."], "values": {"band_gap_eV": 5.31, "gap_type": "indirect", "valence_top_at": "zone-boundary point k = (0, 0, 0.5)", "conduction_bottom_at": "near k = (0, 0.14, 0)", "least_direct_gap_eV": 5.63, "least_direct_gap_at": "near k = (0, 0.1, 0)", "numerical_error_eV": 0.06, "quasiparticle_weight_at_valence_top": 0.78, "quasiparticle_weight_at_conduction_bottom": 0.83, "gap_between_the_same_states_in_r²SCAN_eV": 3.59, "gap_between_the_same_states_with_bare_exchange_eV": 10.7, "band_gap_with_spin_orbit_eV": 5.31, "least_direct_gap_with_spin_orbit_eV": 5.63}, "structure": {"cell": {"a": 4.991, "b": 4.564, "c": 8.623, "beta": 90.03}, "sites": [["Ba", "2a", 0.2491, 0, 0.3375], ["Ga", "2a", 0.2514, 0.0892, 0.8586], ["H", "2a", -0.0037, 0.9839, 0.7627], ["H", "2a", 0.2477, 0.9724, 0.0283], ["H", "2a", 0.2507, 0.4965, 0.5162], ["H", "2a", 0.2513, 0.4359, 0.8415], ["H", "2a", 0.4894, 0.4842, 0.2333]], "relaxed_in": "r²SCAN", "starting_structure": "a calculated one from the Materials Project"}, "ground_state": {"method": "r²SCAN", "program": "dft", "energy_above_hull_meV_per_atom": 0, "band_gap_eV": 3.59, "magnetic_order": "none"}, "notes_on_the_results": {"notes": ["On 32 k-points, with the screening and the empty bands cut off at 100 eV, G₀W₀'s gap is an unconverged 5.19 eV. Extrapolating the mesh, from 16 and 32 points, changes that by 0.00 eV. Extrapolating the basis, by runs with harder PAW files and cutoffs of up to 260 eV on a coarser mesh, and by a remainder that is fitted to higher cutoffs in small cells, changes it by +0.12 eV. An edge lies between the mesh's points, where the correction is interpolated. The numerical error is about ±0.06 eV, mostly from the basis.", "Spin–orbit coupling changes r²SCAN's gap by under 0.02 eV.", "The remaining notes are on the crystal's structure and ground state.", "The crystal's structure is within 0.1 Å of space group Pmn2_1."]}, "run_times": {"this_property": ["G₀W₀@r²SCAN quasiparticle energies with their ground state, 5 runs (14 atoms): from 18 s (4 k-points, 474 bands, 100 eV screening cutoff) to 2.1 min (32 k-points, 474 bands, 100 eV screening cutoff) on 4 vCPUs (Intel Xeon), summing to 5.8 min.", "G₀W₀@r²SCAN quasiparticle energies with their ground state (14 atoms, 4 k-points, 1,906 bands, 260 eV screening cutoff): 43 s on 16 vCPUs (AMD EPYC).", "r²SCAN single point with band energies, 2 runs (14 atoms, 48 k-points): 10 s (bands at 3 k-points) and 11 s (bands at 11 k-points) on 4 vCPUs (Intel Xeon Platinum 8488C).", "r²SCAN+SOC single point with band energies (14 atoms, 48 k-points, with a search for the band edges over many further k-points): 28 s on 4 vCPUs (Intel Xeon 6975P-C).", "Together these used 38 vCPU-minutes."]}}